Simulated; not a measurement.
{"formula": "C11H16ClNO2", "space_group": "P-1", "property": "band gap under pressure", "method": {"name": "r²SCAN+rVV10, from cells of slightly less and more volume with the shape and atoms relaxed, at 0 K", "program": "dft", "known_error": "In our tests of r²SCAN on nine mostly stiff crystals without moments, the gap's dE/d ln V was on average 1.0 eV from the measured one and its dE/dP 7 meV per GPa, though a soft crystal's error per GPa can be many times that."}, "notes": ["Its molecules, chains or layers are only weakly bound to one another, so the modulus, and any slope per GPa, is rough.", "The remaining notes are on the crystal's structure and ground state.", "In a crystal of molecules, the gap in r²SCAN+rVV10 was typically 35 to 45% narrower than by G₀W₀ in our tests."], "caution": "The crystal's structure or ground state is in some doubt; see the notes after the results.", "structure": {"cell": {"a": 7.047, "b": 9.09, "c": 9.258, "alpha": 77.06, "beta": 82.02, "gamma": 72.28}, "sites": [["C", "2i", 0.0342, 0.2231, 0.0663], ["C", "2i", 0.0384, 0.1775, 0.233], ["C", "2i", 0.0357, 0.6839, 0.6876], ["C", "2i", 0.3143, 0.8308, 0.4966], ["C", "2i", 0.3146, 0.4666, 0.779], ["C", "2i", 0.3473, 0.5433, 0.297], ["C", "2i", 0.3856, 0.6782, 0.6001], ["C", "2i", 0.4123, 0.3992, 0.3911], ["C", "2i", 0.426, 0.7708, 0.1081], ["C", "2i", 0.475, 0.7558, 0.9449], ["C", "2i", 0.4857, 0.6142, 0.2105], ["H", "2i", 0.0344, 0.4079, 0.2584], ["H", "2i", -0.002, 0.7216, 0.572], ["H", "2i", 0.0435, 0.9108, 0.7282], ["H", "2i", 0.1314, 0.1369, 0.8896], ["H", "2i", 0.1927, 0.1158, 0.2593], ["H", "2i", 0.191, 0.8331, 0.4355], ["H", "2i", 0.1889, 0.6042, 0.2919], ["H", "2i", 0.1963, 0.4221, 0.8428], ["H", "2i", 0.2632, 0.9295, 0.5558], ["H", "2i", 0.2663, 0.8245, 0.1286], ["H", "2i", 0.3082, 0.3438, 0.4636], ["H", "2i", 0.3658, 0.3, 0.0773], ["H", "2i", 0.3938, 0.6821, 0.9178], ["H", "2i", 0.4393, 0.8499, 0.4184], ["H", "2i", 0.4337, 0.8714, 0.872], ["H", "2i", 0.504, 0.8484, 0.1334], ["O", "2i", 0.0549, 0.6475, -0.0005], ["O", "2i", 0.1391, 0.1054, 1.0007], ["N", "2i", 0.2536, 0.6083, 0.6887], ["Cl", "2i", 0.1527, 0.1762, 0.6732]], "relaxed_in": "r²SCAN+rVV10", "starting_structure": "a measured one from the Crystallography Open Database"}, "values": {"gap_slope_with_pressure_meV_per_GPa": null, "gap_slope_with_log_volume_eV": null, "least_direct_gap_slope_with_log_volume_eV": -1.54, "hydrostatic_bulk_modulus_GPa": 14.8}, "ground_state": {"method": "r²SCAN+rVV10", "program": "dft", "energy_above_hull_meV_per_atom": 136, "band_gap_eV": 3.52, "magnetic_order": "none"}, "notes_on_the_results": {"notes": ["With 2% less and more volume (steps of 0.02 in ln V), and the shape and atoms relaxed, the pressure changes by +0.31 and −0.28 GPa, which is a bulk modulus of 14.8 GPa. Each 1% of volume changes a by 0.21%, b by 0.48% and c by 0.50%, and the angles too.", "The r²SCAN+rVV10 gap changes by +13 meV when squeezed and by −28 meV when stretched. Those make no single slope, as the bottom of the conduction bands moves to another k-point when stretched. The squeezed side alone gives a dE/d ln V of −0.65 eV and the stretched side −1.41, and neither counts as a result.", "The least direct gap changes by +29 meV when squeezed and by −32 meV when stretched, so its dE/d ln V is −1.54 eV and its dE/dP is 104.1 meV per GPa.", "The remaining notes are on the crystal's structure and ground state.", "Its volume ends 6% smaller and its cell's a ends 6% shorter than in the measured structure from which it began. The calculation leaves out thermal and zero-point expansion."]}, "run_times": {"this_property": ["r²SCAN+rVV10 relaxation in a fixed cell, 11 runs (62 atoms, 80 k-points): from 31 s (1 step) to 3.2 min (9 steps) on 16 vCPUs, summing to 20 min.", "r²SCAN+rVV10 single point with band energies, 3 runs (62 atoms, 18 k-points): from 18 s to 23 s (both of those: bands at 65 k-points) on 16 vCPUs, summing to 62 s.", "Together these used 5.6 vCPU-hours."]}}